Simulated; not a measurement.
{"formula": "CaMg6Ag6", "space_group": "Immm", "property": "optical response and colour of a metal", "method": {"name": "r²SCAN", "program": "dft", "known_error": "In our tests on 21 metals, its reflectance near 633 nm missed the measured one by 4 percentage points in the median, but by 19 to 28 in copper, TiN and AuAl₂, and in an earlier test by 38 in VN."}, "notes": ["The spectrum is that of independent particles, without local fields or spin–orbit coupling. The free electrons' damping isn't calculated, but taken as 0.1 eV. The transitions between bands are smeared by 0.1 eV, and their lifetimes, which would smooth peaks and dips, are left out.", "A reflectance is a flat surface's at normal incidence, and the colour is that of its mirror reflection in daylight. They and ε are means over polarisations. The film is free-standing and has that mean ε, and the sunlight is AM1.5G. The sphere is far smaller than the wavelength, and a value for a range is a mean over photon energy.", "r²SCAN puts the filled d bands of Ag too high, so any transitions from them begin too low, in a true metal by some tenths of an eV.", "The lowest plasmon is taken as the first energy at which ε₁ rises through zero with an ε₂ under 2, or under 5 if that zero is sharp. The strongest peak of energy loss can lie far higher. Over 8 eV ε₁ often grazes zero, so the plasmon can be many eV wide, and another zero could have counted. Its energy hasn't been tested against measurement."], "values": {"unscreened_plasma_energy_of_free_electrons_eV": 5.84, "least_unscreened_plasma_energy_over_polarisations_eV": 5.51, "polarisation_of_plasmon_and_onset": "along b", "lowest_plasmon_eV": 9.11, "interband_onset_eV": null, "reflectance_percent": {"450 nm": 75, "550 nm": 86, "633 nm": 88, "650 nm": 88}, "permittivity_at_633_nm": {"ε1": -19, "ε2": 6.0}, "interband_ε2": {"0.5 eV": 131, "0.75 eV": 47, "1 eV": 36, "1.25 eV": 21, "1.5 eV": 11, "2 eV": 5.3, "3 eV": 3.7, "5 eV": 3.1}, "plasmonic_quality_−ε1/ε2_at_633_nm": 3.1, "colour_CIELAB": {"L*": 94, "a*": -2, "b*": 8, "C*": 8}, "sunlight_absorbed_by_an_opaque_piece_percent": 15, "daylight_through_a_10_nm_film_percent": 43, "width_of_hyperbolic_range_eV": 0.0, "absorption_of_a_small_sphere_in_water_um2_per_um3": {"400 to 700 nm": 26, "700 to 1350 nm": 1.5}, "mean_interband_ε2_from_800_to_2500_nm": 39}, "structure": {"cell": {"a": 5.599, "b": 9.525, "c": 9.819}, "sites": [["Ca", "2a", 0, 0, 0], ["Mg", "4g", 0, 0.3428, 0], ["Mg", "4i", 0, 0, 0.3485], ["Mg", "4j", 0.5, 0, 0.1956], ["Ag", "4h", 0, 0.2742, 0.5], ["Ag", "8k", 0.25, 0.25, 0.25]], "relaxed_in": "r²SCAN", "starting_structure": "a calculated one from the Alexandria database"}, "ground_state": {"method": "r²SCAN", "program": "dft", "energy_above_hull_meV_per_atom": 49, "magnetic_order": "none"}, "notes_on_the_results": {"notes": ["The free electrons' plasma energy is 5.84 eV (5.5 along a, 6.4 along b and 5.5 along c). The plasmon is given for light polarised along b, where the crystal conducts best. With the transitions between bands, the lowest plasmon lies at 9.11 eV, where that polarisation's ε₁ rises through zero and ε₂, with the free electrons' part, is 0.85.", "Up to 8 eV, the mean ε₂ of the transitions between bands has a local peak of 4.1 at 3.6 eV. For light polarised along b, the ε₂ of the transitions between bands is already over 1 at 0.3 eV, the lowest energy that is looked at, so no onset is given. A clear window, in which it stays under 1 just above the plasmon, is looked for only where the plasmon lies under 5 eV.", "At 633 nm, depending on the polarisation, it reflects 86% along a, 90% along b and 86% along c, a contrast of 4 points.", "The absorption of a small sphere of it in water has no strong, clear peak between 0.5 and 5 eV, but rises to 138 μm² per μm³ by 5 eV. The sphere's plasmon needs ε₁ near −3.5 and a small ε₂."]}, "run_times": {"this_property": ["r²SCAN single point with independent-particle optics (13 atoms, 256 k-points, 128-point k-mesh for the optics, 175 bands, k·p interpolation between the k-points): 5.1 min on 4 vCPUs (Intel Xeon)."]}}